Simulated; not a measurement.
{"formula": "C14H18CuN4O14", "space_group": "P-1", "property": "band gap and magnetic moments under pressure", "method": {"name": "r²SCAN+rVV10, from cells of slightly less and more volume with the shape and atoms relaxed, at 0 K", "program": "dft", "known_error": "In our tests of r²SCAN on nine mostly stiff crystals without moments, the gap's dE/d ln V was on average 1.0 eV from the measured one and its dE/dP 7 meV per GPa, though a soft crystal's error per GPa can be many times that, and those tests say nothing of a magnet's slopes."}, "notes": ["The remaining notes are on the crystal's structure and ground state.", "Without a U, the gap in r²SCAN+rVV10 of a compound with moments on an open d shell can be several times too narrow.", "r²SCAN+rVV10 can choose the wrong magnetic order, or give one to a crystal that really has none."], "caution": "The crystal's structure or ground state is in some doubt; see the notes after the results.", "structure": {"cell": {"a": 7.394, "b": 6.662, "c": 9.963, "alpha": 87.7, "beta": 76.82, "gamma": 78.16}, "sites": [["N", "2i", 0.1274, 0.0202, 0.804], ["N", "2i", 0.3713, 0.3341, 0.2216], ["H", "2i", 0.0752, 0.4662, 0.8854], ["H", "2i", 0.0675, 0.7624, 0.7286], ["H", "2i", 0.2302, 0.2073, 0.0696], ["H", "2i", 0.1661, 0.5454, 0.4032], ["H", "2i", 0.315, 0.3779, 0.8916], ["H", "2i", 0.262, 0.7708, 0.1524], ["H", "2i", 0.3498, 0.3718, 0.6254], ["H", "2i", 0.3545, 0.1402, 0.4313], ["H", "2i", 0.3623, 0.7584, -0.0034], ["Cu", "1a", 0, 0, 0], ["C", "2i", 0.1821, 0.3287, 0.8941], ["C", "2i", 0.1321, 0.8946, 0.7012], ["C", "2i", 0.2026, 0.1888, 0.7761], ["C", "2i", 0.211, 0.9356, 0.565], ["C", "2i", 0.2137, 0.8027, 0.4482], ["C", "2i", 0.2881, 0.2365, 0.643], ["C", "2i", 0.2904, 0.1095, 0.5366], ["O", "2i", 0.1212, 0.2325, 0.0223], ["O", "2i", 0.1494, 0.6342, 0.4865], ["O", "2i", 0.1981, 0.3906, 0.2762], ["O", "2i", 0.245, 0.7437, 0.0611], ["O", "2i", 0.2708, 0.8501, 0.3284], ["O", "2i", 0.4172, 0.2131, 0.1183], ["O", "2i", 0.5049, 0.6105, 0.7332]], "relaxed_in": "r²SCAN+rVV10", "starting_structure": "a measured one from the Crystallography Open Database"}, "values": {"gap_slope_with_pressure_meV_per_GPa": null, "gap_slope_with_log_volume_eV": null, "least_direct_gap_slope_with_log_volume_eV": null, "log_moment_slope_with_log_volume": null, "hydrostatic_bulk_modulus_GPa": null}, "ground_state": {"method": "r²SCAN+rVV10", "program": "dft", "energy_above_hull_meV_per_atom": 332, "band_gap_eV": 1.56, "magnetic_order": "ferromagnetic", "kind_of_order_is_decided_in_this_method": false}, "notes_on_the_results": {"notes": ["Under pressure the structure rearranges, with atoms moving by up to 0.17 Å, so the numbers that follow may be far off, and don't count as results. With 2% less and more volume (steps of 0.02 in ln V), and the shape and atoms relaxed, in the same magnetic order, the pressure changes by +0.19 and −0.22 GPa, which is a bulk modulus of 10.4 GPa. Each 1% of volume changes a by −0.01%, b by 1.12% and c by −0.42%, and the angles too. The r²SCAN+rVV10 gap changes by +32 meV when squeezed and by −21 meV when stretched. Those make no single slope. The squeezed side alone gives a dE/d ln V of −1.59 eV and the stretched side −1.07, and neither counts as a result. The least direct gap changes by +32 meV when squeezed and by −21 meV when stretched. Those make no single slope. The squeezed side alone gives a dE/d ln V of −1.58 eV and the stretched side −1.07, and neither counts as a result. The moments are too weak for a slope, at 0.023 μB per atom. From the squeezed cell to the stretched one, the integral of the spin density's size is 0.023, 0.023 and 0.023 μB per atom.", "The remaining notes are on the crystal's structure and ground state.", "The crystal's relaxation moved far from the starting structure.", "Its volume ends 10% smaller and its cell's b ends 10% shorter than in the measured structure from which it began. The calculation leaves out thermal and zero-point expansion.", "The magnetic order is undecided, since the lowest states are too close to rank with confidence."]}, "run_times": {"this_property": ["r²SCAN+rVV10 relaxation in a fixed cell, 11 runs (51 atoms, 90 k-points, spin-polarised): from 52 s (1 step) to 3.1 min (8 steps) on 16 vCPUs, summing to 22 min.", "r²SCAN+rVV10 single point with band energies, 3 runs (51 atoms, 90 k-points, spin-polarised): from 31 s (bands at 56 k-points) to 1.8 min (bands at 48 k-points) on 16 vCPUs, summing to 3.8 min.", "Together these used 6.9 vCPU-hours."]}}